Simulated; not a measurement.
{"title": "Selective deposition: binding and first reactions of Si(nPr)(OMe)₃ [trimethoxy(propyl)silane] on bare Co(0001)", "notation": "A star marks what is bound to the surface. nPr is propyl and OMe is methoxo.", "series": [{"series": "Selective deposition: Si(nPr)(OMe)₃ [trimethoxy(propyl)silane] on each surface", "what_changes": "the surface"}, {"series": "Selective deposition: each inhibitor on bare Co(0001)", "what_changes": "the inhibitor"}], "method": {"slab": "The slab was cut from the bulk crystal, with 4 atomic layers. The lowest 2 are held at the bulk's places. Its pattern was then repeated in a wider cell. For this record DFT relaxed all but the 56 held atoms of the slab's 112 (Co₁₁₂), in a periodic cell of 13.03 by 13.03 Å at 120° (1.47 nm²) that is 27.5 Å high.", "dft": "Plane-wave PAW DFT in our DFT code, with a cutoff of 540 eV (around which the plane waves fade out), a 3×3 mesh of k-points shifted from Γ by 0.5 and 0.5 of a step, Gaussian smearing of 0.2 eV and a dipole correction. Each gas is one molecule in a box, at the same cutoff. Structures were converged on r²SCAN+rVV10's own forces, to 0.03 eV/Å unless a doubt says otherwise, by our optimiser, in which a learned potential only chooses the next point. Each energy is then a single point with a search for lower electronic states, magnetic ones included. That search keeps the slab's magnetic order.", "search_for_poses": "Poses of the whole molecule were proposed by the learned potential PET-MAD-S 1.6.0, the learned potential PET-OMat-S 1.0.0 and another learned potential, from 320 starts and by brief heating. DFT relaxed 6 of the lowest. The bound state is the lowest that stayed whole, of those and of the reactions' own starts, and a lower one may exist.", "search_for_reactions": "The sorts of reaction were chosen by rule, from the molecule's groups and the face's sites. Each was searched with the potential PET-MAD (PET-MAD-S 1.6, learned from r²SCAN without spin), with D3(BJ) added, from many docked starts at a few sites of each kind and from the lowest poses, by climbing from half-made bonds and by driving them. DFT followed the likeliest paths of the likeliest sorts, going by their tops and by how firmly their products are held. A product is its own path's, and a lower one may lie at another site. A saddle has a negative curvature in DFT, and was followed down on both sides. No barrier was searched for between the gas, the bound state and a path's own start. A lower path, or another reaction altogether, may exist.", "warnings": "The optimiser's points go through the program's interface for dynamics, which can warn of a trajectory's energy whenever the search jumps to an unrelated structure. A real change of electronic state at a given structure shows against its single point, and is then listed as a doubt.", "states": "All of these are r²SCAN+rVV10's, unless a key names another method. An atom's number is its place in the cell, and a bonded neighbour is any atom within about 1.3 times the sum of the covalent radii, which at a saddle can be a mere contact. Energies count from the surface before the step, with any arriving gas far away. An imaginary wavenumber is from DFT's curvature along a direction that the optimiser's model gave, so its size is a lower limit. Atoms' moments are Hirshfeld's. Where a molecule has no bound empty level, its LUMO is a state of its box. A d band's centre is taken from 10 eV below the Fermi level to 5 eV above. The dipole is the whole cell's, and is positive where its positive end is on top. Lists of vibrations hold the other atoms still, and so can give a smaller imaginary one. Positions are those of the molecule and the atoms that hold it, with the vacuum along +z."}, "known_errors": ["This method's transition states missed our check against measurements: r²SCAN+rVV10 put 18 of 19, mostly of small molecules on silicon and metals, lower against the gas than experiments do, and was off by 0.38 eV on average (76% of their mean size, or 3.7 decades in a rate at 250 °C), and rev-vdW-DF2 by 0.30 eV (59%). A second check judged r²SCAN+rVV10's mean errors by pass marks that we fixed beforehand. Its measurements are mostly of small molecules, and its desorptions mostly of weakly bound ones, near 200 K. The 55 free-energy barriers to desorption from metals were 22% off, mostly too high, which passes, but is no better than guessing one value for all (rev-vdW-DF2 was 30% off, mostly too low, and misses). Without Au and Ag r²SCAN+rVV10's error is 32%, which would miss. The 31 on bare oxides and graphite were 18% off, which passes (rev-vdW-DF2 was 29% off, and misses). The 20 prefactors of desorption were 1.5 decades off, mostly too high, which only just passes, but is no better than guessing one value for all. The 16 free-energy barriers to a first reaction on metals were 26% off, mostly too low, which misses (rev-vdW-DF2 was 26% off, mostly too low, and misses). The 14 free-energy barriers to a layer's decomposition on metals were 51% off, mostly too high, which misses, and is no better than guessing one value for all (rev-vdW-DF2 was 50% off, and misses). The worst was four times too high, in a perfect layer that left its fragments no free site, and 3 more layers gave no value. The 10 chances that a precursor reacts at a collision were 4.2 decades off, too high in 8, which misses, and is no better than guessing one value for all (rev-vdW-DF2 was 4.0 decades off, too high in 8, and misses). About half of those references are our estimates from the dose that saturates a face, whereas the calculation is for its best site. The 12 chances that H₂ or CH₄ reacts at a collision with a metal were 1.6 decades off, too high in 12, which passes (rev-vdW-DF2 was 1.0 decades off, too high in 10, and passes). The 43 full layers' densities were 27% off, which misses. On metals the outcome was right for 42 of 43 molecules that react on heating, and 18 of 27 that leave whole, which misses. Another 5 of its slowest cases hadn't ended. No rate was checked for a precursor of Mo, Ru or Hf, on a native oxide, or for any precursor on a layer.", "In r²SCAN+rVV10, 39 bound states moved by 0.02 eV on average (1% of the binding), and by 0.2 eV at most. The tops of 34 fastest reactions moved by 0.11 eV (11% of the barrier): four were lower by 0.1 to 0.5 eV, and three were higher, the worst by 0.8 and 1.2 eV. Once a slower reaction's top fell by 0.5 eV, which made it the fastest. Both searches share their potentials and their rules for sites, so they can miss the same path.", "Four cases with cobalt's spin, three of them on its oxide, were repeated in VASP as r²SCAN+rVV10 single points. Of their 14 energies, 12 agree within 0.03 eV (by 1% of their mean size, on average). The other two are 0.4 and 1.1 eV higher in VASP (32% and 24%), which kept another spin in the first, and probably another electronic state in the second. Two repeats on the metal didn't finish.", "Outside the rates, energies are electronic ones, extrapolated to no smearing, with no zero-point, thermal or entropy terms and no spin–orbit coupling. They hold for this slab and coverage, and the slab's size wasn't varied for this case.", "The face is one ideal slab, without steps, defects or impurities other than any that its description names, and it carries one such molecule in each cell.", "These are calculated steps on ideal slabs, and no forecast of whether or where a film grows, even where the methods agree. A rule that we built on such steps called 22 of 50 published cases of selective deposition rightly (44%), where always saying “no selectivity” gets 25."], "binding": {"value": {"quantity": "adsorption energy, which is negative where it binds. With its sign turned it's the barrier to desorption, if none lies in the way of adsorption", "eV": {"r²SCAN+rVV10": -1.5, "optB88-vdW": -1.34, "rev-vdW-DF2": -1.16, "RPBE": 0.66}}, "relaxed_poses_above_the_lowest_in_r²SCAN+rVV10_eV": "0.00 (it reacted), 0.01, 0.02, 0.14, 0.48, 0.69. These are the relaxations' own energies, before any search for a lower magnetic state.", "held_by": "2 bonds between its O and the face's Co", "shortest_distances_Å": {"its O to the face's Co": 2.17}, "states": {"the surface alone": {"bonded_neighbours_Å": {"Co85": "9 Co at 2.39 to 2.46", "Co97": "9 Co at 2.39 to 2.46"}, "bader_charges_e": {"Co85": -0.02, "Co97": -0.02}, "moments_muB": {"cell": 200.28, "Co85": 1.8, "Co97": 1.8}, "work_function_eV": 5.1, "d_band_centres_from_the_fermi_level_eV": {"Co85": -1.72, "Co97": -1.72}, "cell's_moment_by_method_muB": {"r²SCAN+rVV10": 200.3, "rev-vdW-DF2": 186.0, "optB88-vdW": 185.2, "RPBE": 188.1}, "dipole_e_Å": 0.04}, "the free molecule": {"bonded_neighbours_Å": {"Si113": "O135 1.63, O130 1.63, O125 1.64, C116 1.85", "O125": "C124 1.42, Si113 1.64", "O135": "C134 1.42, Si113 1.63"}, "bader_charges_e": {"Si113": 3.23, "O125": -1.42, "O135": -1.42}, "homo_lumo_gap_eV": {"r²SCAN+rVV10": 6.5}}, "the bound molecule": {"bonded_neighbours_Å": {"Co85": "O125 2.19, 9 Co at 2.46 to 2.52", "Co97": "O135 2.17, 9 Co at 2.46 to 2.52", "Si113": "O130 1.63, O135 1.66, O125 1.66, C116 1.84", "O125": "C124 1.44, Si113 1.66, Co85 2.19", "O135": "C134 1.44, Si113 1.66, Co97 2.17"}, "bader_charges_e": {"Co85": 0.15, "Co97": 0.15, "Si113": 3.21, "O125": -1.4, "O135": -1.41, "sum over the atoms from the gas": -0.06}, "moments_muB": {"cell": 200.31, "Co85": 1.82, "Co97": 1.81, "Si113": -0.01, "O125": 0.01, "O135": 0.01}, "work_function_eV": 3.95, "dipole_e_Å": 0.98}}, "vibrations": {"method": "r²SCAN+rVV10, harmonic, with imaginary wavenumbers written as negative", "moving_atoms": "C6H16O3Si", "zero_point_energy_less_the_reactants_eV": 0.02, "wavenumbers_per_cm": [3116, 3091, 3089, 3083, 3068, 3065, 3064, 3062, 3032, 3015, 3003, 2991, 2983, 2982, 2950, 2933, 1496, 1495, 1485, 1484, 1479, 1478, 1477, 1473, 1468, 1463, 1460, 1455, 1416, 1395, 1351, 1323, 1232, 1227, 1202, 1201, 1194, 1178, 1164, 1161, 1084, 1073, 1046, 1037, 1007, 1006, 909, 840, 803, 783, 768, 663, 657, 466, 436, 324, 297, 288, 260, 257, 244, 231, 211, 188, 177, 163, 158, 122, 113, 107, 96, 83, 61, 53, 50, 36, 26, 15]}, "positions_Å": "Co85 -4.19 8.30 12.13; Co97 -3.73 10.78 12.12; Si113 -3.50 9.50 15.18; C114 0.58 10.37 15.74; C115 -0.91 10.60 15.60; C116 -1.69 9.29 15.46; H117 1.13 11.32 15.80; H118 0.80 9.79 16.64; H119 0.97 9.82 14.88; H120 -1.29 11.18 16.45; H121 -1.09 11.22 14.70; H122 -1.29 8.72 14.60; H123 -1.53 8.65 16.34; C124 -4.22 6.96 14.95; O125 -4.19 8.26 14.31; H126 -4.37 7.07 16.02; H127 -3.28 6.43 14.75; H128 -5.05 6.40 14.51; C129 -5.68 9.73 16.71; O130 -4.26 9.60 16.62; H131 -5.94 9.83 17.77; H132 -6.03 10.61 16.17; H133 -6.17 8.85 16.30; C134 -3.96 12.13 14.92; O135 -3.88 10.84 14.28; H136 -3.90 12.02 16.01; H137 -3.14 12.76 14.57; H138 -4.91 12.59 14.64"}, "reactions": [{"sort": "scission of one of its C–H bonds", "equation": "Si(nPr)(OMe)₃ → C₆H₁₅O₃Si* + H*, by C–H scission", "reacting_bonds": {"where_the_path's_search_began": "at a C bonded to one C, two H and one Si, over one Co atom", "bonds_to_break": ["C116–H123"], "pairs_that_the_search_drew_together": ["H123–Co85", "C116–Co85"]}, "outcome": "One saddle was found on the path. The product has a lower form, which a learned potential found and DFT relaxed, and the way to it wasn't calculated. The reaction energy is that form's.", "values": [{"quantity": "barrier, from the bound molecule to the highest saddle", "eV": {"r²SCAN+rVV10": 0.85, "optB88-vdW": 0.91, "rev-vdW-DF2": 0.79, "RPBE": 1.16}, "agreement": "The slab's 3 methods with dispersion span 0.12 eV, or 14% of r²SCAN+rVV10's value."}, {"quantity": "energy of the highest saddle, from the reactants apart", "eV": {"r²SCAN+rVV10": -0.66, "optB88-vdW": -0.42, "rev-vdW-DF2": -0.37, "RPBE": 1.82}, "agreement": "The slab's 3 methods with dispersion agree on the sign, and span 0.29 eV, or 44% of r²SCAN+rVV10's value. RPBE, without dispersion, has the opposite sign to r²SCAN+rVV10."}, {"quantity": "reaction energy with all the products on the surface, from the reactants apart", "eV": {"r²SCAN+rVV10": -1.45, "optB88-vdW": -1.12, "rev-vdW-DF2": -1.09, "RPBE": 1.17}}], "states": [{"state": "the path's start", "is": "a minimum", "energy_eV": -1.37, "lengths_Å": {"C116–H123": 1.1, "H123–Co85": 2.32, "C116–Co85": 3.18}, "bonded_neighbours_Å": {"Co85": "9 Co at 2.36 to 2.52", "C116": "H122 1.10, H123 1.10, C115 1.53, Si113 1.84", "H123": "C116 1.10"}, "bader_charges_e": {"Co85": -0.03, "C116": -0.79, "H123": 0.01, "sum over the atoms from the gas": -0.07}, "moments_muB": {"cell": 200.31, "Co85": 1.8, "C116": 0.0, "H123": -0.01}, "work_function_eV": 3.71, "dipole_e_Å": 1.17, "other_bonds_since_the_reactants": "Co88–O130 and Co97–O135 formed"}, {"state": "the saddle", "is": "a saddle", "energy_eV": -0.66, "lengths_Å": {"C116–H123": 1.62, "H123–Co85": 1.58, "C116–Co85": 2.2}, "imaginary_wavenumber_per_cm": 749, "bonded_neighbours_Å": {"Co85": "H123 1.58, C116 2.20, 9 Co at 2.48 to 2.54", "C116": "H122 1.10, C115 1.54, Si113 1.82, Co85 2.20", "H123": "Co85 1.58"}, "bader_charges_e": {"Co85": 0.08, "C116": -0.98, "H123": -0.15, "sum over the atoms from the gas": -0.4}, "moments_muB": {"cell": 200.04, "Co85": 1.44, "C116": -0.07, "H123": -0.02}, "work_function_eV": 3.81, "dipole_e_Å": 1.1, "other_bonds_since_the_reactants": "Co88–O130 and Co97–O135 formed"}, {"state": "the path's end", "is": "a minimum", "energy_eV": -0.8, "lengths_Å": {"C116–H123": 2.23, "H123–Co85": 1.68, "C116–Co85": 2.09}, "bonded_neighbours_Å": {"Co85": "H123 1.68, C116 2.09, 9 Co at 2.47 to 2.64", "C116": "H122 1.10, C115 1.54, Si113 1.80, Co85 2.09", "H123": "Co109 1.67, Co85 1.68, Co105 1.69"}, "bader_charges_e": {"Co85": 0.19, "C116": -1.04, "H123": -0.3, "sum over the atoms from the gas": -0.66}, "moments_muB": {"cell": 200.2, "Co85": 1.51, "C116": -0.05, "H123": -0.02}, "work_function_eV": 3.88, "dipole_e_Å": 1.03, "other_bonds_since_the_reactants": "Co88–O130, Co97–O135, Co105–H123 and Co109–H123 formed"}, {"state": "the settled product", "bonded_neighbours_Å": {"Co85": "H123 1.73, 9 Co at 2.40 to 2.52", "C116": "H122 1.11, C115 1.55, Si113 1.84, Co97 2.06", "H123": "Co109 1.73, Co85 1.73, Co105 1.75"}, "bader_charges_e": {"Co85": 0.18, "C116": -1.1, "H123": -0.37}, "moments_muB": {"cell": 200.5, "Co85": 1.76, "C116": 0.0, "H123": -0.01}, "work_function_eV": 3.83, "dipole_e_Å": 1.08}], "vibrations_at_its_top": {"method": "r²SCAN+rVV10, harmonic, with imaginary wavenumbers written as negative", "moving_atoms": "C6H16O3Si", "zero_point_energy_less_the_reactants_eV": -0.16, "wavenumbers_per_cm": [3122, 3105, 3099, 3091, 3073, 3066, 3049, 3043, 3012, 2997, 2988, 2988, 2973, 2941, 2928, 1567, 1499, 1496, 1482, 1481, 1478, 1476, 1473, 1467, 1463, 1460, 1455, 1447, 1395, 1342, 1299, 1209, 1205, 1201, 1182, 1179, 1169, 1167, 1100, 1088, 1064, 1049, 1035, 1017, 1014, 888, 813, 787, 769, 759, 659, 632, 474, 449, 423, 334, 325, 285, 258, 250, 236, 204, 173, 165, 164, 155, 137, 134, 120, 119, 89, 85, 73, 60, 57, 40, 36, -754]}, "positions_Å": {"the saddle": "Co85 -4.22 8.31 12.22; Co88 -1.82 9.12 12.10; Co97 -3.74 10.80 12.12; Si113 -3.22 9.40 14.80; C114 -6.77 7.37 15.25; C115 -5.78 8.51 15.08; C116 -4.46 8.12 14.39; H117 -7.67 7.69 15.77; H118 -7.09 6.96 14.28; H119 -6.32 6.54 15.81; H120 -6.26 9.32 14.51; H121 -5.57 8.93 16.07; H122 -4.10 7.15 14.77; H123 -5.08 7.34 13.12; C124 -2.92 8.53 17.31; O125 -3.09 9.62 16.42; H126 -3.84 7.95 17.40; H127 -2.66 8.93 18.29; H128 -2.12 7.85 16.98; C129 -0.56 9.63 14.91; O130 -1.70 9.05 14.25; H131 0.34 9.22 14.44; H132 -0.56 10.72 14.79; H133 -0.57 9.38 15.97; C134 -4.13 12.01 15.02; O135 -3.64 10.90 14.25; H136 -5.19 12.16 14.80; H137 -3.99 11.81 16.08; H138 -3.58 12.90 14.73", "the settled product": "Co85 -4.18 8.35 12.14; Co97 -3.77 10.71 12.02; Co98 -3.30 13.17 12.12; Co102 -1.38 11.52 12.08; Co105 -6.54 7.50 12.01; Co109 -4.65 5.92 12.02; Si113 -3.03 11.37 14.66; C114 -5.68 9.15 15.75; C115 -5.49 10.11 14.59; C116 -4.09 10.04 13.94; H117 -5.00 9.38 16.57; H118 -6.70 9.20 16.13; H119 -5.49 8.12 15.43; H120 -6.33 9.86 13.88; H121 -5.72 11.14 14.89; H122 -3.61 9.07 14.21; H123 -5.15 7.23 13.03; C124 -2.60 10.35 17.13; O125 -3.05 11.41 16.30; H126 -2.53 9.40 16.58; H127 -3.30 10.23 17.96; H128 -1.62 10.59 17.54; C129 -0.38 11.87 14.97; O130 -1.43 11.23 14.21; H131 -0.38 12.95 14.75; H132 -0.53 11.70 16.03; H133 0.56 11.44 14.64; C134 -3.70 14.02 15.13; O135 -3.56 12.88 14.26; H136 -3.86 13.69 16.15; H137 -2.80 14.64 15.06; H138 -4.55 14.60 14.78"}}, {"sort": "scission of its Si–OMe bond", "equation": "Si(nPr)(OMe)₃ → Si(nPr)(OMe)₂* + OMe*", "reacting_bonds": {"where_the_path's_search_began": "with the molecule's Si brought to a Co atom bonded to nine Co, and its O to a Co atom bonded to nine Co", "bonds_to_break": ["Si113–O135"], "pairs_that_the_search_drew_together": ["Si113–Co90", "O135–Co95"]}, "outcome": "One saddle was found on the path. DFT relaxed another start to a lower form of the product than the path's end, and that gives the reaction energy. No way to it was joined.", "doubts": ["Some of these results are doubtful; see the notes after them."], "values": [{"quantity": "barrier, from the bound molecule to the highest saddle", "eV": {"r²SCAN+rVV10": 0.78, "optB88-vdW": 1.02, "rev-vdW-DF2": 0.93, "RPBE": 1.39}, "agreement": "The slab's 3 methods with dispersion span 0.24 eV, or 31% of r²SCAN+rVV10's value."}, {"quantity": "energy of the highest saddle, from the reactants apart", "eV": {"r²SCAN+rVV10": -0.73, "optB88-vdW": -0.32, "rev-vdW-DF2": -0.24, "RPBE": 2.05}}, {"quantity": "reaction energy with all the products on the surface, from the reactants apart", "eV": {"r²SCAN+rVV10": -1.76, "optB88-vdW": -1.35, "rev-vdW-DF2": -1.28, "RPBE": 0.98}}], "notes": ["Where two minima follow each other on the path, the saddle between them wasn't located. They can differ in conformation or in bonding."], "states": [{"state": "the saddle", "is": "a saddle", "energy_eV": -0.73, "lengths_Å": {"Si113–O135": 2.23, "Si113–Co90": 2.44, "O135–Co95": 2.07}, "imaginary_wavenumber_per_cm": 133, "bonded_neighbours_Å": {"Co90": "9 Co at 2.35 to 2.49, Si113 2.44", "Co95": "O135 2.07, 9 Co at 2.44 to 2.53", "Si113": "O130 1.66, O125 1.80, O135 2.23, C116 1.90, Co90 2.44", "O135": "C134 1.43, Co94 2.02, Co95 2.07, Si113 2.23"}, "bader_charges_e": {"Co90": -0.13, "Co95": 0.19, "Si113": 2.31, "O135": -1.2, "sum over the atoms from the gas": -0.67}, "moments_muB": {"cell": 200.88, "Co90": 1.64, "Co95": 1.85, "Si113": -0.03, "O135": 0.09}, "work_function_eV": 4.23, "dipole_e_Å": 0.75, "other_bonds_since_the_reactants": "Co87–O125, Co91–O125 and Co94–O135 formed"}, {"state": "the products together on the surface", "bonded_neighbours_Å": {"Co90": "Si113 2.25, 9 Co at 2.40 to 2.53", "Co95": "O135 2.00, 9 Co at 2.40 to 2.61", "Si113": "O125 1.70, O130 1.71, C116 1.88, Co90 2.25", "O135": "C134 1.42, Co100 1.96, Co96 1.99, Co95 2.00"}, "bader_charges_e": {"Co90": -0.3, "Co95": 0.23, "Si113": 2.28, "O135": -1.18}, "moments_muB": {"cell": 200.52, "Co90": 1.43, "Co95": 1.91, "Si113": -0.06, "O135": 0.12}, "work_function_eV": 3.96, "dipole_e_Å": 0.98}], "notes_on_the_results": {"doubts": ["Intermediate 1 lies 0.71 eV above the path's start. No path up to it was converged, so a higher saddle may lie there.", "Another proposed path, which might be lower, came to nothing in DFT. The path has a hump, at which no saddle was found."]}}], "rates": {"about": "Rates are by transition-state theory, from each named method's energies on r²SCAN+rVV10's structures, with a value for each temperature. The spread is the range of the methods' logarithms. rev-vdW-DF2 and optB88-vdW are close kin, so their agreement shows little. Gases are ideal, with their translation, rigid rotation, symmetry number and spin. Calculated vibrations are r²SCAN+rVV10's harmonic ones, of the whole molecule and of the surface's light atoms that it engages. A small imaginary one counts as real, and any under 50 cm⁻¹ is raised to that. Every site is taken to cover 0.2 nm², to match the calculated one, to ignore its neighbours and to trap each molecule that strikes it while it's empty. Desorption follows from that by detailed balance. “At once” marks a constant over kT/h, about 10¹³ s⁻¹, where this theory fails and no spread is given. A reaction's rate is how fast an unreacted site is converted for good, if that were its only reaction. A product can fall back until its by-product leaves, or until a further step uses it up, which is assumed to take a second. Only the time that a site spends unreacted is counted, so a rate can exceed that step's. An H atom that splits off an arriving molecule on a metal is assumed not to return. The rate includes the wait for a molecule, so it can't exceed the collisions, and methods that all reach that limit may still differ on the barrier. Tunnelling, other conformers and a weakly bound molecule's free gliding are left out, so the spread isn't the whole error. These are single steps on an ideal face, and not rates of growth.", "celsius": [150, 250, 350, 450], "gas_pressure_Pa": 10, "log10_collisions_with_a_site_per_second": [4.3, 4.3, 4.2, 4.2], "the_whole_molecule": {"vibrations": "calculated", "entropy_of_adsorption_J_per_mol_K_at_250_C_and_1_bar": -227, "desorption": {"log10_prefactor_per_second_at_250_C": 19.9, "arrhenius_activation_energy_eV_at_250_C": {"r²SCAN+rVV10": 1.42, "rev-vdW-DF2": 1.08, "optB88-vdW": 1.26}, "log10_rate_constant_per_second": {"r²SCAN+rVV10": [2.9, 6.2, 8.4, 9.9], "rev-vdW-DF2": [6.9, 9.4, 11.1, 12.3], "optB88-vdW": [4.9, 7.8, 9.7, 11.1], "spread": [4.0, 3.2, 2.7, 2.4]}}, "log10_share_of_sites_taken_if_it_did_not_react": {"r²SCAN+rVV10": [0.0, -1.9, -4.1, -5.7], "rev-vdW-DF2": [-2.6, -5.2, -6.9, -8.1], "optB88-vdW": [-0.7, -3.5, -5.5, -6.9], "spread": [2.6, 3.3, 2.8, 2.4]}}, "reactions": [{"equation": "Si(nPr)(OMe)₃ → C₆H₁₅O₃Si* + H*, by C–H scission", "note": "By r²SCAN+rVV10 at 150 °C its H could return within a second, so its rate holds only if that H is carried off.", "vibrations": "calculated", "over_its_transition_state_from_the_bound_molecule": {"log10_prefactor_per_second_at_250_C": 12.6, "arrhenius_activation_energy_eV_at_250_C": {"r²SCAN+rVV10": 0.7, "rev-vdW-DF2": 0.65, "optB88-vdW": 0.77}, "log10_rate_constant_per_second": {"r²SCAN+rVV10": [4.3, 5.9, 7.0, 7.8], "rev-vdW-DF2": [4.9, 6.4, 7.4, 8.1], "optB88-vdW": [3.5, 5.2, 6.4, 7.3], "spread": [1.4, 1.2, 1.0, 0.8]}}, "log10_reverse_rate_constant_per_second": {"r²SCAN+rVV10": [3.4, 5.3, 6.5, 7.5], "rev-vdW-DF2": [4.4, 6.0, 7.2, 8.0], "optB88-vdW": [4.6, 6.3, 7.4, 8.2], "spread": [1.2, 1.0, 0.9, 0.7]}, "log10_chance_that_a_colliding_molecule_reacts_before_it_leaves": {"r²SCAN+rVV10": [0.0, -0.5, -1.4, -2.2], "rev-vdW-DF2": [-2.0, -3.0, -3.7, -4.1], "optB88-vdW": [-1.4, -2.5, -3.3, -3.8], "spread": [2.0, 2.5, 2.3, 1.9]}, "log10_rate_per_site_per_second_if_it_were_the_only_reaction": {"r²SCAN+rVV10": [4.0, 3.8, 2.8, 2.0], "rev-vdW-DF2": [2.3, 1.2, 0.5, 0.1], "optB88-vdW": [2.8, 1.7, 0.9, 0.4], "spread": [1.7, 2.6, 2.3, 1.9]}}, {"equation": "Si(nPr)(OMe)₃ → Si(nPr)(OMe)₂* + OMe*", "note": "By r²SCAN+rVV10 at 150 °C its product mostly falls back, so its rate rests on the assumed further step, and would be higher if that is quicker, as when its parts move apart on the metal or one of them desorbs.", "vibrations": "calculated", "over_its_transition_state_from_the_bound_molecule": {"log10_prefactor_per_second_at_250_C": 12.2, "log10_rate_constant_per_second": {"r²SCAN+rVV10": [3.8, 5.4, 6.5, 7.3], "rev-vdW-DF2": [1.9, 3.9, 5.2, 6.2], "optB88-vdW": [0.9, 3.0, 4.5, 5.6], "spread": [2.9, 2.4, 2.0, 1.7]}}, "log10_rate_per_site_per_second_if_it_were_the_only_reaction": {"r²SCAN+rVV10": [2.3, -0.2, -2.9, -4.8], "rev-vdW-DF2": [-2.0, -4.9, -6.8, -8.2], "optB88-vdW": [-1.3, -4.2, -6.2, -7.7], "spread": [4.3, 4.7, 3.9, 3.4]}}]}, "run_times": ["placing of the adsorbate's starts, by geometry alone: 12 s on 4 vCPUs (Intel Xeon).", "relaxations with a learned potential, and not DFT, 2 runs (138 atoms): 1 to 50 s each on one shared H100.", "anneals by molecular dynamics, and relaxations with a learned potential, and not DFT, 3 runs (138 atoms): 44 to 70 s each on one shared H100.", "search for poses with the learned potential PET-MAD-S 1.6.0 and D3 (138 atoms): 1,851 s on 16 vCPUs (AMD EPYC).", "search for poses with the learned potential PET-OMat-S 1.0.0 and D3 (138 atoms): 1,244 s on 16 vCPUs (AMD EPYC).", "r²SCAN+rVV10 relaxation in our DFT code, with the learned potential PET-OMat choosing the steps (112 atoms): 863 s on 60 vCPUs (Intel Xeon).", "r²SCAN+rVV10 single point in our DFT code, with a search for lower electronic states, 12 runs (112 to 138 atoms): 450 to 1,299 s each on 60 vCPUs (AMD EPYC, Intel Xeon).", "r²SCAN+rVV10 relaxation of a molecule in our DFT code, with the learned potential PET-MAD choosing the steps (26 atoms): 47 s on 8 vCPUs (AMD EPYC).", "r²SCAN+rVV10 single point of a molecule in our DFT code, with a search for lower electronic states (26 atoms): 46 s on 8 vCPUs (AMD EPYC).", "r²SCAN+rVV10 relaxation in our DFT code, with the learned potential PET-MAD choosing the steps, 9 runs (138 atoms): 710 to 2,696 s each on 60 vCPUs (AMD EPYC, Intel Xeon).", "search for the step's paths with the learned potential PET-MAD and D3(BJ), 2 runs (138 atoms): 4,416 to 5,076 s each on 32 vCPUs (AMD EPYC).", "r²SCAN+rVV10 search for saddles and their ends in our DFT code, with the learned potential PET-MAD choosing the steps, 2 runs (138 atoms): 25,899 to 41,340 s each on 60 vCPUs (AMD EPYC, Intel Xeon).", "rev-vdW-DF2 single point in our DFT code, with a search for lower electronic states, 5 runs (112 to 138 atoms): 309 to 892 s each on 60 vCPUs (AMD EPYC, Intel Xeon).", "optB88-vdW single point in our DFT code, with a search for lower electronic states, 5 runs (112 to 138 atoms): 287 to 694 s each on 60 vCPUs (AMD EPYC, Intel Xeon).", "RPBE single point in our DFT code, with a search for lower electronic states, 5 runs (112 to 138 atoms): 326 to 805 s each on 60 vCPUs (AMD EPYC, Intel Xeon).", "rev-vdW-DF2 single point of a molecule in our DFT code, with a search for lower electronic states (26 atoms): 29 s on 8 vCPUs (AMD EPYC).", "optB88-vdW single point of a molecule in our DFT code, with a search for lower electronic states (26 atoms): 28 s on 8 vCPUs (AMD EPYC).", "RPBE single point of a molecule in our DFT code, with a search for lower electronic states (26 atoms): 16 s on 8 vCPUs (AMD EPYC).", "rev-vdW-DF2 single points on 3 structures in our DFT code, with a search for lower electronic states, 2 runs (138 atoms): 893 to 3,228 s each on 60 vCPUs (AMD EPYC, Intel Xeon).", "optB88-vdW single points on 3 structures in our DFT code, with a search for lower electronic states, 2 runs (138 atoms): 1,196 to 1,883 s each on 60 vCPUs (AMD EPYC, Intel Xeon).", "RPBE single points on 3 structures in our DFT code, with a search for lower electronic states, 2 runs (138 atoms): 953 to 4,530 s each on 60 vCPUs (AMD EPYC, Intel Xeon).", "r²SCAN+rVV10 force constants by finite differences in our DFT code, 36 runs (138 atoms): 2,284 to 4,308 s each on 60 vCPUs (AMD EPYC, Intel Xeon).", "r²SCAN+rVV10 force constants by finite differences in our DFT code (26 atoms): 1,872 s on 8 vCPUs (AMD EPYC)."]}